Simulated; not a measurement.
{"formula": "Ba6IrPd2Au", "space_group": "R3", "property": "relaxed structure and formation energy", "method": {"name": "r²SCAN", "program": "our DFT code", "known_error": "On alloys and other crystals with few anions or none in our tests, it missed measured formation enthalpies by 0.05 eV per atom and volumes by 1.5% on average. Its competing phases and elements may have used any of our builds. Put on one zero, their energies agreed within 0.13 meV per atom in nine of ten, but about one magnetic run in fifty ended in another state."}, "notes": ["A learned potential took the relaxation's first steps, and DFT finished it. No distortion of lower symmetry was looked for, except any that an order of spins or orbitals brings, so the crystal may be unstable against one.", "The values with spin–orbit coupling rest on a further run, with no atom moved and the spins started along c. All the others leave it out. In our tests on six compounds, our DFT code and VASP differed by 0.01 eV per atom on average in the coupling's effect on the formation energy.", "The hull is built from a list of measured and predicted phases of these elements, in the same method. Most of those were relaxed by a learned potential and then loosely by DFT, which in a few left the potential's cell as it was.", "In our tests the cohesive energies of 22 transition metals missed by 0.4 eV per atom on average, and a compound carries its elements' errors in proportion.", "The states at the Fermi level are averaged over about 0.1 eV.", "A label such as Ba1 counts that element's sites, in the structure's order.", "The formation energy is relative to bcc Ba, fcc Ir, fcc Pd (ferromagnetic in r²SCAN, unlike the real metal; the moments lower that metal by about 10 meV per Pd atom) and fcc Au.", "Our list of phases has no other structure of this formula, so none was compared."], "caution": "Some of these results are doubtful; see the notes after them.", "structure": {"cell": {"a": 7.868, "c": 22.415}, "sites": [["Ba", "9b", 0.0051, 0.326, 0], ["Ba", "9b", 0.0083, 0.6963, 0.8408], ["Ir", "3a", 0, 0, 0.9241], ["Pd", "3a", 0, 0, 0.2529], ["Pd", "3a", 0, 0, 0.7461], ["Au", "3a", 0, 0, 0.4246]], "relaxed_in": "r²SCAN", "before_relaxation": {"source": "a calculated one from the Alexandria database", "space_group": "R3", "cell": {"a": 7.964, "c": 22.559}, "sites": [["Ba", "9b", 0.0041, 0.3259, 0], ["Ba", "9b", 0.0091, 0.6943, 0.8402], ["Ir", "3a", 0, 0, 0.9229], ["Pd", "3a", 0, 0, 0.2531], ["Pd", "3a", 0, 0, 0.7468], ["Au", "3a", 0, 0, 0.424]]}}, "values": {"formation_energy_eV_per_atom": -0.437, "energy_above_hull_meV_per_atom": 57, "cohesive_energy_eV_per_atom": 3.53, "band_gap_eV": 0.0, "states_at_fermi_level_per_eV_per_atom": 0.57, "unenhanced_sommerfeld_coefficient_mJ_per_K2_per_mol_of_atoms": 1.34, "density_g_per_cm3": 5.91, "volume_Å3_per_atom": 40.06, "magnetic_order": "ferromagnetic", "kind_of_order_is_decided_in_this_method": false, "net_moment_μB_per_formula_unit": 0.41, "formation_energy_with_spin_orbit_eV_per_atom": -0.416, "band_gap_with_spin_orbit_eV": 0.0, "states_at_fermi_level_with_spin_orbit_per_eV_per_atom": 0.59, "dimensions_of_bonding": 3, "is_polar": true, "nearest_neighbours_Å": {"Ba–Ir": 3.06, "Ba–Pd": 3.19, "Ba–Au": 3.33}, "neighbours": {"Ba1": "1 Ir at 3.06 Å, 2 Pd at 3.19 and 3.23 Å and 1 Au at 3.33 Å", "Ba2": "1 Ir at 3.06 Å, 2 Pd at 3.21 and 3.22 Å and 1 Au at 3.34 Å", "Ir": "6 Ba at 3.06 Å [octahedron]", "Pd1": "6 Ba (3 at 3.19 and 3 at 3.21 Å) [octahedron, angles 84 to 93°]", "Pd2": "6 Ba (3 at 3.22 and 3 at 3.23 Å) [octahedron, angles 81 to 94°]", "Au": "6 Ba (3 at 3.33 and 3 at 3.34 Å) [octahedron]"}, "shortest_distances_of_other_pairs_Å": {"Pd–Au": 3.85, "Ir–Pd": 3.99}, "lowest_mixture_of_other_formulas": [{"formula": "Ba2Pd", "space_group": "R3m", "share_of_atoms": 0.557, "formation_energy_eV_per_atom": -0.452, "structure_is_from": "OQMD"}, {"formula": "Ba8Ir7", "space_group": "P-6m2", "share_of_atoms": 0.214, "formation_energy_eV_per_atom": -0.312, "structure_is_from": "our own calculations"}, {"formula": "BaAu", "space_group": "Pnma", "share_of_atoms": 0.171, "formation_energy_eV_per_atom": -0.789, "structure_is_from": "the Materials Project"}, {"formula": "Ba2PdAu", "space_group": "P2_1/m", "share_of_atoms": 0.057, "formation_energy_eV_per_atom": -0.693, "structure_is_from": "OQMD"}], "energy_above_that_mixture_meV_per_atom": 57}, "notes_on_the_results": {"notes": ["The magnetic order is undecided, since no order with opposed spins was tried. DFT often gives a metal weak moments that the real one lacks, so this one's may not be real."]}, "run_times": {"relaxation_and_ground_state": ["The learned potential PET-MAD, first guess at the structure, which DFT may not use (10 atoms): 14 s on 4 vCPUs (AMD EPYC).", "Our DFT code, r²SCAN single point, 2 runs (10 atoms): 17 s (98 k-points, light settings) and 30 s (25 k-points, spin-polarised) on 4 vCPUs (AMD EPYC).", "Our DFT code, r²SCAN single point, 2 runs (10 atoms, 98 k-points, spin-polarised, light settings): 12 to 15 s each on 16 vCPUs (AMD EPYC).", "Our DFT code, r²SCAN relaxation, 2 runs (10 atoms, spin-polarised): 46 s (245 k-points, 2 steps) and 47 s (100 k-points, 6 steps) on 16 vCPUs (AMD EPYC).", "Our DFT code, r²SCAN single point with band energies (10 atoms, 245 k-points, bands at 112 k-points, spin-polarised): 51 s on 16 vCPUs (AMD EPYC).", "Our DFT code, r²SCAN single point with density of states (10 atoms, 4×4×4 k-mesh, 8×8×8 k-mesh for the density of states, spin-polarised): 44 s on 16 vCPUs (AMD EPYC).", "Our DFT code, r²SCAN+SOC single point with density of states (10 atoms, 4×4×4 k-mesh, 8×8×8 k-mesh for the density of states): 2.2 min on 16 vCPUs (AMD EPYC).", "Together these used 97 vCPU-minutes."]}}